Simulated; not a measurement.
{"formula": "Na2Ni3O7", "space_group": "P-1", "property": "orbital make-up of the electronic states", "method": {"name": "r²SCAN+U (U = 2.4 eV on Ni), with Löwdin's projections of the states", "program": "our DFT code", "known_error": "In our tests on eleven compounds of Cr to Ni, VASP's U, which acts on other orbitals than our DFT code's, gave the d states 1 to 9 points more of the valence edge, in one made the lowest empty state another band's, and moved the d states' centre up by up to 0.4 eV and the anion's p down by up to 0.6 in the five where those were compared, while another choice of orbitals often changes a share by 10 to 60% of itself."}, "notes": ["Our DFT code projects the states on free atoms' orbitals, made orthogonal by Löwdin's method, and our own script averages over energy, so counts and shares are approximate.", "A shell's centre is the mean energy of the middle 80% of its filled states, over all its element's atoms, and its marks are the means around their 10% and 90% points. Its count includes its share of the bonds, so a formally empty shell has one too.", "What a shell has below the lowest energy that is counted, as in the 2s bands of N, O and F, is left out, so its count can be short.", "Energies are from the valence-band top, and states are counted down to −12 eV. A shell may have gaps between its marks, so its centre is a mean and needn't be a level. Weight in a distant band can pull a mark far out, and the centre too.", "The U lowers the filled states of the shell that it acts on and raises the empty ones, so these figures depend on its size.", "The shares of the highest filled and the lowest empty state are means over any states that are degenerate with them. Those within 0.3 eV can differ, since a flatter band nearby can outweigh that state.", "The rest of the states lies in shells that aren't named, such as most elements' outer s, or in no orbital, as between the atoms. Most metals' empty p shells aren't projected on, so their neighbours' counts and shares take in part of that weight.", "The remaining notes are on the crystal's structure and ground state.", "In a compound of low-spin Fe, Co or Ni without moments, the gap in r²SCAN+U can be too wide as well as too narrow."], "caution": "The crystal's structure or ground state is in some doubt; see the notes after the results.", "structure": {"cell": {"a": 6.346, "b": 6.903, "c": 7.343, "alpha": 110.79, "beta": 101.09, "gamma": 112.36}, "sites": [["Na", "2i", 0.1769, 0.1851, 0.3836], ["Na", "2i", 0.245, 0.3012, -0.0258], ["Ni", "2i", 0.1414, 0.6425, 0.4245], ["Ni", "2i", 0.2838, 0.7836, 0.8584], ["Ni", "2i", 0.4292, 0.9235, 0.2827], ["O", "2i", 0.0457, 0.3596, 0.1972], ["O", "2i", 0.1134, 0.7976, 0.2732], ["O", "2i", 0.1901, 0.5145, 0.6122], ["O", "2i", 0.236, 0.9163, 0.6788], ["O", "2i", 0.3692, 0.6778, 0.0404], ["O", "2i", 0.377, 0.0551, 0.1079], ["O", "2i", 0.4699, 0.7944, 0.4612]], "relaxed_in": "r²SCAN+U (U = 2.4 eV on Ni)", "starting_structure": "a guess, made by putting other elements into another crystal's structure, and relaxing or resizing it with learned potentials"}, "values": {"filled_shells": {"Ni 3d": {"electrons_per_atom": 7.9, "centre_eV": -3.99, "lower_mark_eV": -6.1, "upper_mark_eV": -1.7}, "O 2p": {"electrons_per_atom": 4.9, "centre_eV": -3.09, "lower_mark_eV": -6.0, "upper_mark_eV": -0.6}}, "shares_within_0.3_eV_of_the_valence_band_top_percent": {"O 2p": 85, "Ni 3d": 14, "the rest": 2}, "shares_within_0.3_eV_of_the_conduction_band_bottom_percent": {"Ni 3d": 50, "O 2p": 44, "the rest": 6}, "shares_of_the_highest_filled_state_percent": {"O 2p": 83, "Ni 3d": 16, "the rest": 1}, "shares_of_the_lowest_empty_state_percent": {"Ni 3d": 51, "O 2p": 40, "the rest": 8}}, "ground_state": {"method": "r²SCAN+U", "program": "our DFT code", "energy_above_hull_meV_per_atom": 51, "magnetic_order": "none"}, "notes_on_the_results": {"notes": ["The remaining notes are on the crystal's structure and ground state.", "The crystal's relaxation moved far from the starting structure."]}, "run_times": {"this_property": ["Our DFT code, r²SCAN+U single point with density of states (24 atoms, 100 k-points, 900-point k-mesh for the density of states): 78 s on 16 vCPUs (AMD EPYC)."]}}